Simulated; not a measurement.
{"title": "First ligand exchange, on hydroxylated bixbyite In₂O₃(111), with 3.4 bridging OH per nm²: BCl₃ binds at O–H and loses Cl as HCl", "sort": "first ligand exchange", "process": "Steps of this sort occur in a precursor's half-cycle of atomic layer deposition. These molecules and this surface are one of many combinations that were calculated for comparison, and need not be a working process.", "equation": "O–H* + BCl₃ → O–BCl₂* + HCl", "notation": "A star marks what is bound to the surface.", "surface": "hydroxylated bixbyite In₂O₃(111), with 3.4 bridging OH per nm²", "molecules": ["BCl₃, boron trichloride", "HCl, hydrogen chloride"], "series": [{"series": "on several surfaces: BCl₃ binds at X–H and loses Cl as HCl", "what_changes": "the surface", "here": "hydroxylated bixbyite In₂O₃(111), with 3.4 bridging OH per nm²"}, {"series": "on hydroxylated bixbyite In₂O₃(111), with 3.4 bridging OH per nm²: MCl₃ binds at O–H and loses Cl as HCl", "what_changes": "the central atom M", "here": "B"}], "method": {"slab": "The slab was cut from the bulk crystal, with 3 trilayers, of which the lowest is held. Water was split on it, at places that were sought with the learned potential PET-MAD and ranked in r²SCAN+rVV10. Its back has the same ending, which is held too. The cell has r²SCAN+rVV10's own lattice constants. For this record DFT relaxed all but the 49 held atoms of the slab's 138 (In₄₈H₁₂O₇₈), in a periodic cell of 14.32 by 14.32 Å at 120° (1.78 nm²) that is 25 Å high. Any DFT that went into making the slab beforehand, as for its lattice constants, was done in our DFT code, another plane-wave PAW code.", "dft": "Plane-wave PAW DFT in VASP 6.6.1, with a cutoff of 500 eV, the Γ point alone, Gaussian smearing of 0.01 eV and a dipole correction. Each gas is one molecule in a box, at the same cutoff. The PAW datasets are VASP's B_GW, Cl_h, H_GW, In_d and O_GW_new, whose projectors are applied in real space on slabs. Structures were converged on r²SCAN+rVV10's own forces, to 0.03 eV/Å unless a doubt says otherwise, by our optimiser, in which a learned potential only chooses the next point. Each energy is then a single point from a fresh start, with its total moment held at a whole number. Where a closed shell on a slab had orbitals that polarise easily, or a narrow gap, a start with opposed moments was tried too, and a triplet if that won, if the gap was narrow or, in r²SCAN+rVV10, if one atom had filled and empty levels close together. A molecule with a small gap was tried at other total moments. Other methods began from r²SCAN+rVV10's moments, and on a slab kept an open shell's total. The lowest state is given, and that search can miss a lower one. The values in HSE06-D3(BJ), rev-vdW-DF2 and RPBE are such single points on r²SCAN+rVV10's structures, and not those methods' own minima or saddles. RPBE has no dispersion term, so can put a state that dispersion binds, as it does a large adsorbed molecule, far too high. Short launches in RPBE start each run, seed its spins, and print the charges of r²SCAN+rVV10's orbitals, which they then hold still. Their energies and forces, of which VASP can warn, aren't used.", "search": "Paths were searched with the potential PET-MAD (PET-MAD-S 1.6, learned from r²SCAN without spin), with D3(BJ) added. From 18 choices of reacting atoms it relaxed 192 poses with the bonds half made, tried to climb from 22 of them to saddles, and drove the bonds from 20 other starts, and found 8 paths, repeats included. The choices were of these sorts: at an OH bonded to two In, with that group's own hydrogen; at an OH bonded to three In, with that group's own hydrogen; at an OH bonded to three In, with the proton of a neighbour, an OH bonded to three In; at an OH bonded to three In, with the proton of a neighbour, an OH bonded to two In; at an OH bonded to two In, with the proton of a neighbour, an OH bonded to three In; at an O atom bonded to three In, with the proton of a neighbour, an OH bonded to two In. A second learned potential made 129 further searches for saddles and relaxed 200 poses of the adsorbed gas. 4 of the lowest paths were then tried in DFT. The record gives one that runs downhill from the gas if there is one, and otherwise the lowest, preferring those without side reactions. Each saddle has a negative curvature in DFT, and was followed down on both sides. A lower path, or another reaction altogether, may exist. Any barrier between the gas and the path's start wasn't searched for in DFT.", "zero_point_terms": "They are harmonic, from the vibrations of 13 atoms at and around the reacting bonds, with all the others held. Each is for r²SCAN+rVV10's own states, and needn't suit a method whose value is between others. DFT's are from central differences of 0.03 Å, which soften the turning of an X–H, so that a free H₂'s or HF's reads up to about 200i cm⁻¹. "}, "known_errors": ["This sort of step missed our check against measurements. Against 4 measured apparent activation energies, of silanes with silica's OH and of water with Al–CH₃, with zero-point terms added, r²SCAN+rVV10 was off by 0.27 eV on average (31% of their mean size), and too low in 2. On the same structures the error was 0.26 eV (30%) in HSE06-D3(BJ), 0.28 eV (33%) in rev-vdW-DF2, 0.48 eV (56%) in RPBE. Of 5 differences over 0.3 eV between those cases, r²SCAN+rVV10 had the right sign in 3, and was off by 0.45 eV (55%) on average. One reference was measured in supercritical CO₂, and one is our slope through two measured rates. No barrier of a metal precursor, or on a nitride, was checked. As a rough test of energies, one molecule's ligand exchanges in r²SCAN+rVV10 released this share of a whole cycle's measured heat, which includes the film's condensation: 72% for Al₂O₃. These checks, and any counts of repeated searches, are from calculations in our DFT code, another code. On our DFT code's structures for 81 cases, VASP's barriers and energies differed from that code's by a mean 0.016 eV in r²SCAN+rVV10 (1.4% of their mean size), by 0.009 eV or less in HSE06-D3(BJ) and RPBE (under 1%), and by 0.031 eV in rev-vdW-DF2 (3%). In the 38 quickest of 64 cases that were repeated whole, r²SCAN+rVV10's values differed by a median 0.013 eV (1%). But three of those searches ended with another path or site, and had values up to fourfold, or 1.5 eV, apart.", "In 97 random steps of this kind, searched with one potential, a second search with twice the tries found a path more than 0.1 eV lower, or one with no barrier, in 16, where barriers averaged 0.9 eV. Three slower ones hadn't ended, and neither search can find a mechanism that wasn't among its routes.", "In our DFT code, a finer k-mesh moved barriers and reaction energies by under 0.01 eV on average (under 1%), and by 0.17 eV at most.", "Energies are electronic ones, extrapolated to no smearing, with no zero-point, thermal or entropy terms and no spin–orbit coupling. They hold for this slab and coverage, and the slab's size wasn't varied for this case."], "doubts": ["Some of these results are doubtful; see the notes after them."], "reacting_bonds": {"site_and_mechanism": "at an OH bonded to three In, with the proton of a neighbour, an OH bonded to three In", "bonds_to_form": ["H135–Cl140", "B139–O128"], "bonds_to_break": ["O129–H135"], "pairs_that_the_search_drew_together": ["H134–O129"], "bonds_free_to_break_or_stay": ["B139–Cl140", "O128–H134"]}, "outcome": "Two saddles were found on the path. After that the atoms had to be dragged into the product's bonding, and fell out of it when they were let go, so the path's end is no minimum.", "values": [{"quantity": "barrier", "definition": "The energy of saddle 2 less that of the adsorbed complex. It's the path's largest rise from a minimum to a later saddle. The path itself starts 1.22 eV above the latter, and no barrier between those two was calculated. In rev-vdW-DF2 and RPBE, another of the path's saddles or minima gives a larger value, which is the one given.", "eV": null}, {"quantity": "saddle's energy from the gas", "definition": "The energy of saddle 2 less that of the reactants apart. It's negative where the saddle lies below the gas's level. In rev-vdW-DF2 and RPBE, another of the path's saddles or minima gives a larger value, which is the one given.", "eV": null}, {"quantity": "adsorption energy", "definition": "The energy of the adsorbed complex less that of the reactants apart. It's negative where the gas binds, before it reacts. Places near the reacting sites were searched, and DFT also began from the lowest pose of a separate search over the whole face.", "eV": {"r²SCAN+rVV10": -2.45, "HSE06-D3(BJ)": -2.58, "rev-vdW-DF2": -2.14, "RPBE": -0.95}, "agreement": "The slab's 3 methods with dispersion agree on the sign, and span 0.44 eV, or 18% of r²SCAN+rVV10's value. RPBE, without dispersion, has the same sign as r²SCAN+rVV10.", "zero_point_term_to_add_eV": {"r²SCAN+rVV10": 0.04}}, {"quantity": "reaction energy", "definition": "The energy of the products apart less that of the reactants apart. It's negative where the step releases energy. The surface after was relaxed from this path's end, and may not be in its lowest form.", "eV": {"r²SCAN+rVV10": -0.82, "HSE06-D3(BJ)": -0.92, "rev-vdW-DF2": -0.75, "RPBE": -0.34}, "agreement": "The slab's 3 methods with dispersion agree on the sign, and span 0.17 eV, or 21% of r²SCAN+rVV10's value. RPBE, without dispersion, has the same sign as r²SCAN+rVV10.", "zero_point_term_to_add_eV": {"r²SCAN+rVV10": -0.09}}, {"quantity": "reaction energy to the lowest product found", "definition": "The same equation's energy, to the lowest product of a separate search over sites and conformers, which a learned potential proposed and DFT relaxed. No path to that product was calculated. This case's series take this value. Its route or site, before it relaxed: at an OH bonded to three In, with the proton of a neighbour, an OH bonded to two In. In it O128 is bonded to B139, In108, In105 and In115; O130 is bonded to H134, B139 and In115; H134 is bonded to O130; B139 is bonded to O128, O130, Cl140 and Cl142.", "eV": {"r²SCAN+rVV10": -1.5, "HSE06-D3(BJ)": -1.74, "rev-vdW-DF2": -1.37}}], "notes": ["Where two minima follow each other on the path, the saddle between them wasn't located. They can differ in conformation or in bonding.", "No rate is given, since the barrier or the vibrations that were calculated don't support one.", "HSE06-D3(BJ)'s exact exchange is on VASP's coarser grid (PRECFOCK = Fast). "], "states": {"about": "All of these are r²SCAN+rVV10's, unless a key names another method. An atom's number is its place in the cell, and a bonded neighbour is any atom within about 1.3 times the sum of the covalent radii, which at a saddle can be a mere contact. Energies count from the surface before the step, with any arriving gas far away. An imaginary wavenumber is from DFT's curvature along a direction that the optimiser's model gave, so its size is roughly a lower limit. Stiff vibrations are the harmonic ones above 1300 cm⁻¹, of the atoms around the reacting bonds alone. A slab's gap and edges are those of the whole thin slab at its k-points, surface states and underside included, so they aren't the material's own. Where a molecule has no bound empty level, its LUMO is a state of its box. The dipole is the whole cell's, and is positive where its positive end is on top. Bader's charges are from VASP's smooth valence density, in basins that critic2 found, and in tests lay up to 0.23 e from those of our DFT code (about 6% of Si's, and 10% of H's). ", "in_order": [{"state": "the surface before the step", "is": "a minimum", "lengths_Å": {"O129–H135": 0.96, "H134–O129": 3.44, "O128–H134": 0.96}, "stiff_vibrations_per_cm": [3789, 3790], "bonded_neighbours_Å": {"O128": "H134 0.96, In108 2.28, In115 2.31, In105 2.43", "O129": "H135 0.96, In108 2.28, In116 2.31, In106 2.43", "H134": "O128 0.96", "H135": "O129 0.96"}, "bader_charges_e": {"O128": -1.32, "O129": -1.32, "H134": 0.64, "H135": 0.64}, "gap_eV": {"HSE06-D3(BJ)": 2.7}, "band_edges_from_the_vacuum_eV": {"r²SCAN+rVV10": {"highest_filled": -5.78, "lowest_empty": -4.04}, "HSE06-D3(BJ)": {"highest_filled": -6.47, "lowest_empty": -3.77}}, "dipole_e_Å": -0.02}, {"state": "the arriving gas", "is": "a molecule of BCl₃", "lengths_Å": {"B139–Cl140": 1.74}, "bonded_neighbours_Å": {"B139": "Cl140 1.74, Cl141 1.74, Cl142 1.74", "Cl140": "B139 1.74"}, "bader_charges_e": {"B139": 2.09, "Cl140": -0.69}, "homo_lumo_gap_eV": {"r²SCAN+rVV10": 5.67, "HSE06-D3(BJ)": 6.54}}, {"state": "the adsorbed complex", "is": "a minimum off the path, the lowest that was found with the gas whole, which may lie at another site", "energy_eV": -2.45, "lengths_Å": {"B139–Cl140": 1.9, "B139–O124": 1.41, "Cl140–In114": 2.77}, "stiff_vibrations_per_cm": [3728, 3781], "bonded_neighbours_Å": {"In114": "O122 2.11, O123 2.11, O89 2.14, O95 2.25, O124 2.43, Cl140 2.77", "O124": "B139 1.41, In107 2.25, In115 2.33, In114 2.43", "B139": "O124 1.41, Cl142 1.85, Cl140 1.90, Cl141 1.94", "Cl140": "B139 1.90, In114 2.77"}, "bader_charges_e": {"In114": 1.89, "O124": -1.47, "B139": 2.12, "Cl140": -0.67, "sum over the atoms from the gas": 0.01}, "gap_eV": {"r²SCAN+rVV10": 1.76, "HSE06-D3(BJ)": 2.73}, "dipole_e_Å": -0.75, "other_bonds_since_the_reactants": "In114–Cl140 and O124–B139 formed"}, {"state": "the path's start", "is": "a minimum", "energy_eV": -1.23, "lengths_Å": {"H135–Cl140": 2.3, "B139–O128": 1.44, "O129–H135": 0.97, "H134–O129": 2.88, "B139–Cl140": 1.89, "O128–H134": 1.0}, "other_bonds_since_the_reactants": "In115–Cl141 formed, and In115–O128 parted"}, {"state": "saddle 1", "is": "a saddle", "energy_eV": -0.74, "lengths_Å": {"H135–Cl140": 2.67, "B139–O128": 1.42, "O129–H135": 0.97, "H134–O129": 1.19, "B139–Cl140": 1.87, "O128–H134": 1.23}, "angles_deg": {"O129–H135–Cl140": 111, "B139–Cl140–H135": 93, "Cl140–B139–O128": 112, "H134–O128–B139": 108}, "imaginary_wavenumber_per_cm": 455, "stiff_vibrations_per_cm": [1316, 1703, 3735], "bonded_neighbours_Å": {"O128": "H134 1.23, B139 1.42, In108 2.29, In105 2.44", "O129": "H135 0.97, H134 1.19, In116 2.23", "H134": "O129 1.19, O128 1.23", "H135": "O129 0.97", "B139": "O128 1.42, Cl142 1.84, Cl140 1.87, Cl141 1.94", "Cl140": "B139 1.87"}, "bader_charges_e": {"O128": -1.47, "O129": -1.34, "H134": 0.64, "H135": 0.67, "B139": 2.13}, "gap_eV": {"r²SCAN+rVV10": 1.72, "HSE06-D3(BJ)": 2.68}, "dipole_e_Å": -0.98, "other_bonds_since_the_reactants": "In115–Cl141 formed, and In106–O129 and In115–O128 parted"}, {"state": "intermediate 1", "is": "a minimum", "energy_eV": -1.07, "lengths_Å": {"H135–Cl140": 3.47, "B139–O128": 1.41, "O129–H135": 0.97, "H134–O129": 1.0, "B139–Cl140": 2.0, "O128–H134": 3.4}, "other_bonds_since_the_reactants": "In108–O129 parted"}, {"state": "intermediate 2", "is": "a minimum", "energy_eV": -0.91, "lengths_Å": {"H135–Cl140": 2.97, "B139–O128": 1.4, "O129–H135": 0.97, "H134–O129": 1.01, "B139–Cl140": 1.94, "O128–H134": 2.7}, "other_bonds_since_the_reactants": "In105–O128 and In106–O129 parted"}, {"state": "saddle 2", "is": "a saddle", "lengths_Å": {"H135–Cl140": 1.93, "B139–O128": 1.36, "O129–H135": 1.02, "H134–O129": 0.99, "B139–Cl140": 2.53, "O128–H134": 2.55}, "angles_deg": {"O129–H135–Cl140": 145, "B139–Cl140–H135": 83, "Cl140–B139–O128": 104, "H134–O128–B139": 74}, "stiff_vibrations_per_cm": [1612, 2770, 3322], "bonded_neighbours_Å": {"O128": "B139 1.36, In115 2.24, In108 2.27", "O129": "H134 0.99, H135 1.02, In116 2.34, In108 2.55", "H134": "O129 0.99", "H135": "O129 1.02", "B139": "O128 1.36, Cl141 1.79, Cl142 1.82", "Cl140": "none"}, "bader_charges_e": {"O128": -1.5, "O129": -1.34, "H134": 0.66, "H135": 0.65, "B139": 2.14, "Cl140": -0.67}, "gap_eV": {"r²SCAN+rVV10": 1.69, "HSE06-D3(BJ)": 2.67}, "dipole_e_Å": -1.22, "other_bonds_since_the_reactants": "In105–O128 and In106–O129 parted"}, {"state": "intermediate 3", "is": "a minimum", "energy_eV": -0.94, "lengths_Å": {"H135–Cl140": 1.61, "B139–O128": 1.33, "O129–H135": 1.16, "H134–O129": 0.98, "B139–Cl140": 4.08, "O128–H134": 2.56}, "other_bonds_since_the_reactants": "In106–O129 parted"}, {"state": "the path's end", "is": "no minimum, but the point to which the atoms were dragged", "energy_eV": -1.02, "lengths_Å": {"H135–Cl140": 1.31, "B139–O128": 1.32, "O129–H135": 1.89, "H134–O129": 0.97, "B139–Cl140": 4.2, "O128–H134": 2.78}, "other_bonds_since_the_reactants": "In106–O129 parted"}, {"state": "the surface after the step", "is": "a minimum", "lengths_Å": {"B139–O128": 1.32, "H134–O129": 0.97, "O128–H134": 3.39}, "stiff_vibrations_per_cm": [1365, 3748], "bonded_neighbours_Å": {"O128": "B139 1.32, In115 2.33, In108 2.36", "O129": "H134 0.97, In108 2.26, In116 2.30, In106 2.39", "H134": "O129 0.97", "B139": "O128 1.32, Cl141 1.78, Cl142 1.79"}, "bader_charges_e": {"O128": -1.5, "O129": -1.32, "H134": 0.65, "B139": 2.16}, "gap_eV": {"r²SCAN+rVV10": 1.74, "HSE06-D3(BJ)": 2.71}, "band_edges_from_the_vacuum_eV": {"r²SCAN+rVV10": {"highest_filled": -6.23, "lowest_empty": -4.48}, "HSE06-D3(BJ)": {"highest_filled": -6.92, "lowest_empty": -4.21}}, "dipole_e_Å": -0.47}, {"state": "the leaving gas", "is": "a molecule of HCl", "lengths_Å": {"H135–Cl140": 1.28}, "stiff_vibrations_per_cm": [2970], "bonded_neighbours_Å": {"H135": "Cl140 1.28", "Cl140": "H135 1.28"}, "bader_charges_e": {"H135": 0.29, "Cl140": -0.29}, "homo_lumo_gap_eV": {"r²SCAN+rVV10": 7.8, "HSE06-D3(BJ)": 8.31}}]}, "structures": {"about": "Positions in Å of the reacting groups and the atoms that hold them, with the vacuum along +z. The slab is periodic in its plane, so two bonded atoms may be printed a cell apart. The minima and saddles are r²SCAN+rVV10's.", "the path's start": "In105 5.35 9.32 14.06; In106 10.67 12.35 14.13; In108 7.24 12.39 14.22; In115 3.58 12.64 14.54; In116 8.81 9.31 14.47; O128 6.12 10.72 15.95; O129 8.91 11.41 15.37; H134 6.58 9.84 16.03; H135 8.78 11.54 16.32; B139 5.80 11.21 17.27; Cl140 7.37 11.84 18.12; Cl141 4.72 12.75 16.98; Cl142 4.95 9.98 18.30", "saddle 1": "In105 5.40 9.39 14.22; In106 10.73 12.37 14.06; In108 7.11 12.45 14.10; In115 3.56 12.67 14.58; In116 8.79 9.22 14.49; O128 6.23 11.11 15.74; O129 8.62 11.05 15.75; H134 7.44 10.98 15.89; H135 8.95 11.12 16.66; B139 5.64 11.26 17.03; Cl140 6.92 11.45 18.37; Cl141 4.64 12.92 17.01; Cl142 4.46 9.89 17.38", "saddle 2": "In105 5.35 9.33 14.11; In106 10.79 12.42 14.04; In108 7.08 12.44 14.24; In115 3.66 12.61 14.55; In116 8.76 9.24 14.46; O128 5.43 11.82 15.66; O129 8.22 10.96 15.96; H134 7.47 10.45 16.35; H135 8.33 11.65 16.70; B139 5.35 11.67 17.01; Cl140 7.40 12.86 17.88; Cl141 4.14 12.58 17.95; Cl142 5.77 10.02 17.65", "the surface after the step": "In105 5.36 9.32 14.08; In106 10.65 12.35 14.14; In108 7.17 12.42 14.22; In115 3.66 12.59 14.52; In116 8.75 9.30 14.51; O128 5.47 11.67 15.66; O129 8.84 11.42 15.39; H134 8.78 11.49 16.35; B139 5.51 11.58 16.98; Cl141 4.24 12.23 18.03; Cl142 6.88 10.81 17.84"}, "notes_on_the_results": {"doubts": ["The path's start lies 1.22 eV above the adsorbed complex. No path up to it was converged, so a higher saddle may lie there. Or a much easier way may start from that complex.", "A rough scan along part of the path rose 0.32 eV above every state that is given. Scans can overshoot, but a higher saddle may have been missed.", "Another proposed path, which might be lower, came to nothing in DFT. A self-consistent calculation didn't converge."]}, "run_times": ["search for the step's paths with the learned potential PET-MAD and D3(BJ) (142 atoms): 6,144 s on 16 vCPUs (AMD EPYC).", "first guesses at the step's saddles with the learned potential PET-MAD and D3(BJ) (142 atoms): 473 s on 16 vCPUs (AMD EPYC).", "searches for saddles and their ends with a learned potential, and not DFT, 3 runs (142 atoms): 13 to 920 s each on one shared H100.", "turning groups about their bonds, with no energies: 4 s on 4 vCPUs (AMD EPYC).", "relaxations with a learned potential, and not DFT, 2 runs (140 to 142 atoms): 37 to 46 s each on one shared H100.", "checks of the proposed structures with the learned potential PET-MAD and D3(BJ), 2 runs (142 atoms): 33 to 3,201 s each on 8 vCPUs (AMD EPYC, Intel Xeon).", "r²SCAN+rVV10 relaxation in VASP, with the learned potential PET-MAD choosing the steps, 9 runs (138 to 142 atoms): 639 to 2,143 s each on 32 vCPUs (AMD EPYC, Intel Xeon).", "r²SCAN+rVV10 single point in VASP, after a rough start in RPBE, 16 runs (138 to 142 atoms): 526 to 1,198 s each on 32 vCPUs (AMD EPYC, Intel Xeon).", "r²SCAN+rVV10 relaxation of a molecule in VASP, with the learned potential PET-MAD choosing the steps, 2 runs (2 to 4 atoms): 64 to 182 s each on 8 vCPUs (AMD EPYC).", "r²SCAN+rVV10 single point of a molecule in VASP, after a rough start in RPBE, 2 runs (2 to 4 atoms): 101 to 108 s each on 8 vCPUs (AMD EPYC).", "r²SCAN+rVV10 search for saddles and their ends in VASP, with the learned potential PET-MAD choosing the steps, 3 runs (142 atoms): 17,957 to 82,718 s each on 32 vCPUs (AMD EPYC, Intel Xeon).", "search for the lowest product with the learned potential PET-MAD and D3(BJ) (142 atoms): 635 s on 16 vCPUs (AMD EPYC).", "relaxations with the learned potential PET-MAD and D3(BJ) (140 atoms): 163 s on 16 vCPUs (AMD EPYC).", "rev-vdW-DF2 single point in VASP, after a rough start in RPBE, 6 runs (138 to 142 atoms): 439 to 995 s each on 16 vCPUs (AMD EPYC, Intel Xeon).", "RPBE single point in VASP, after a rough start in RPBE, 6 runs (138 to 142 atoms): 315 to 737 s each on 16 vCPUs (AMD EPYC, Intel Xeon).", "HSE06-D3(BJ) single point in VASP, after a rough start in RPBE, 6 runs (138 to 142 atoms): 1,361 to 1,826 s each on 32 vCPUs (AMD EPYC, Intel Xeon).", "rev-vdW-DF2 single point of a molecule in VASP, after a rough start in RPBE, 2 runs (2 to 4 atoms): 26 to 46 s each on 8 vCPUs (AMD EPYC, Intel Xeon).", "RPBE single point of a molecule in VASP, after a rough start in RPBE, 2 runs (2 to 4 atoms): 14 s each on 8 vCPUs (AMD EPYC, Intel Xeon).", "HSE06-D3(BJ) single point of a molecule in VASP, after a rough start in RPBE, 2 runs (2 to 4 atoms): 21 to 34 s each on 8 vCPUs (AMD EPYC).", "r²SCAN+rVV10 force constants by finite differences in VASP, 5 runs (138 to 142 atoms): 13,372 to 36,283 s each on 32 vCPUs (AMD EPYC).", "r²SCAN+rVV10 force constants by finite differences in VASP, 2 runs (2 to 4 atoms): 209 to 737 s each on 8 vCPUs (AMD EPYC)."]}